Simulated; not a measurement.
{"material": "Ag(001) on YF₃(010) (β-YF₃ structure)", "family": "metal films on oxides and halides", "design": {"metal": "Ag(001)", "substrate": "YF3(010)"}, "interface": "Ag(001) on YF₃(010) (β-YF₃ structure)", "metal_structure": "fcc", "model": "A clean film on a clean face, at 0 K. It is strained to a common cell with at least six of its atoms to a layer, and never to a smaller one or a multiple of that, even where the two lattices match, so it usually meets the face at many different sites. The work of adhesion is the work to part them, or twice the metal's surface energy if that is less. The contact angle follows from it by the Young–Dupré equation.", "method": "r²SCAN+rVV10 with PAW at 450 eV, in the DFT code. The learned potential PET-MAD searched for the face's reconstruction and the film's placing, and DFT relaxed the lowest that it found, with the ceramic's lower half held and the film's outer layers rigid. There is no dipole correction. Each material's crystal and surface energy, and an insulator's band edges, were calculated once beforehand, and aren't among this design's timed runs.", "check_against_measurements": {"summary": "The work of adhesion was compared with published wetting, mostly read at second hand (Harding 1970, Ogino 1973, Li 1992, Gladkikh 2015, and others). Nearly all is of liquid drops, whose works were divided by 0.78, the median ratio of the liquids' measured tensions to the calculated surface energies. On 46 pairs, changes were 0.73 J/m² off, against 0.84 for predicting none, but changes of substrate alone were no better than predicting none, and Fe, Co and Ni on silica came out about 1 J/m² too low. So the least change is supported only for a change of metal. A single contact angle, fitted to all pairs, does better, at 0.60. Pairs that reacted in the laboratory were left out, though some are allowed here, such as Ti on MgO. The angle was not scored, and the height and the barrier are unchecked. Three pairs that were found later, on Y₂O₃ and BaTiO₃, were missed by 0.4 to 0.6 J/m², and leave those figures nearly as they are. Only 16 of the listed crystals were compared, so the rest are unchecked, as are films of Sb, Bi and compounds.", "properties": {"work of adhesion": {"bar": "missed, with an error in a change of 0.73 J/m² where at most 0.45 was allowed, and 73% of signs right where 80% were needed", "least_change_taken_as_resolved": "0.8 J/m²"}}, "failed": {"a work of adhesion's change between two substrates": "an error in a change of 0.68 J/m², against a bar of 0.45 and 0.60 for predicting no change"}}, "work_of_adhesion_J_per_m2": 0.38, "work_to_part_J_per_m2": 0.38, "work_to_part_before_sides_relax_J_per_m2": 0.39, "work_to_part_by_PET_MAD_J_per_m2": 0.24, "given_back_as_sides_relax_J_per_m2": {"film": 0.0, "ceramic": 0.01}, "contact_angle_degrees": 135, "metal_surface_energy_J_per_m2": 1.29, "ceramic_surface_energy_mean_of_both_faces_J_per_m2": 0.81, "first_layer_above_highest_ceramic_atom_angstrom": 2.55, "first_layer_to_nearest_ceramic_atom": {"Ag–F": {"least_angstrom": 2.73, "mean_angstrom": 2.93, "film_atoms": 10, "film_atoms_near_the_least": 8, "near_means_within_angstrom": 0.35}, "Ag–Y": {"least_angstrom": 3.88, "mean_angstrom": 4.09, "film_atoms": 10, "film_atoms_near_the_least": 8, "near_means_within_angstrom": 0.35}}, "in_the_top_angstrom_of_a_cell_of_the_bare_face": "2 F", "area_angstrom2": 83.0, "film_principal_strains": [0.0119, -0.0123], "angle_as_laid_between_film_shortest_in_plane_bond_and_face_shortest_repeat_degrees": 26.0, "k_mesh": [4, 2, 1], "electron_barrier_with_HSE06_edges_eV": 3.48, "ceramic_HSE06_gap_on_its_mesh_eV": 10.32, "barrier_range_over_the_middle_atoms_eV": 0.04, "barrier_definition": "The bulk's HSE06 conduction edge, lined up on the electrostatic potential at the slab's middle atoms, less the slab's r²SCAN+rVV10 Fermi level. The range is the span of those atoms' line-ups. That span is between single sites of a thin, relaxed slab, and isn't the mean's error. In 173 test designs the innermost atoms alone moved the mean by at most about 0.25 eV.", "bulk_HSE06_and_r2SCAN_edges_seconds_on_16_CPUs": 31, "crystals": ["YF₃ is indexed in Pnma, with a = 6.364 Å, b = 6.838 Å, c = 4.347 Å, as DFT relaxed it. It started from the Crystallography Open Database's entry 4124705, which PET-MAD relaxed first."], "structure_relaxed_by_PET_MAD": {"cell_angstrom": [[0.0, 6.364, 0.0], [-13.041, 0.0, 0.0], [0.0, 0.0, 32.534]], "elements": ["F", "F", "F", "F", "F", "F", "Y", "Y", "Y", "Y", "Y", "Y", "F", "F", "F", "F", "F", "F", "F", "F", "F", "F", "F", "F", "F", "F", "F", "F", "F", "F", "Y", "Y", "Y", "Y", "Y", "Y", "F", "F", "F", "F", "F", "F", "F", "F", "F", "F", "F", "F", "F", "F", "F", "F", "F", "F", "Y", "Y", "Y", "Y", "Y", "Y", "F", "F", "F", "F", "F", "F", "F", "F", "F", "F", "F", "F", "F", "F", "F", "F", "F", "F", "Y", "Y", "Y", "Y", "Y", "Y", "F", "F", "F", "F", "F", "F", "F", "F", "F", "F", "F", "F", "Ag", "Ag", "Ag", "Ag", "Ag", "Ag", "Ag", "Ag", "Ag", "Ag", "Ag", "Ag", "Ag", "Ag", "Ag", "Ag", "Ag", "Ag", "Ag", "Ag", "Ag", "Ag", "Ag", "Ag", "Ag", "Ag", "Ag", "Ag", "Ag", "Ag", "Ag", "Ag", "Ag", "Ag", "Ag", "Ag", "Ag", "Ag", "Ag", "Ag"], "positions_angstrom": [[-4.954, 1.011, 5.5], [-0.607, 1.011, 5.5], [-9.301, 1.011, 5.5], [-5.917, 4.194, 5.5], [-1.57, 4.194, 5.5], [-10.264, 4.194, 5.5], [-4.697, 5.563, 6.757], [-0.35, 5.563, 6.757], [-9.043, 5.563, 6.757], [-6.174, 2.38, 6.757], [-1.827, 2.38, 6.757], [-10.521, 2.38, 6.757], [-8.242, 3.318, 6.714], [-3.895, 3.318, 6.714], [-12.589, 3.318, 6.714], [-6.976, 0.136, 6.714], [-2.629, 0.136, 6.714], [-11.323, 0.136, 6.714], [-5.964, 4.236, 8.074], [-1.617, 4.236, 8.074], [-10.311, 4.236, 8.074], [-4.906, 1.054, 8.074], [-0.559, 1.054, 8.074], [-9.253, 1.054, 8.074], [-7.05, 2.139, 8.891], [-2.703, 2.139, 8.891], [-11.397, 2.139, 8.891], [-8.167, 5.321, 8.892], [-3.82, 5.321, 8.892], [-12.514, 5.321, 8.892], [-8.412, 0.831, 10.19], [-4.065, 0.831, 10.19], [-12.759, 0.831, 10.19], [-6.803, 4.013, 10.19], [-2.457, 4.013, 10.19], [-11.15, 4.013, 10.19], [-4.725, 3.042, 10.198], [-0.378, 3.042, 10.198], [-9.072, 3.042, 10.198], [-6.144, 6.225, 10.198], [-1.797, 6.225, 10.198], [-10.491, 6.225, 10.198], [-8.18, 5.308, 11.468], [-3.833, 5.308, 11.468], [-12.527, 5.308, 11.468], [-7.034, 2.126, 11.468], [-2.687, 2.126, 11.468], [-11.381, 2.126, 11.468], [-4.85, 1.044, 12.384], [-0.503, 1.045, 12.388], [-9.197, 1.045, 12.386], [-6.016, 4.225, 12.384], [-1.669, 4.226, 12.388], [-10.364, 4.225, 12.387], [-4.612, 5.506, 13.616], [-0.265, 5.506, 13.62], [-8.96, 5.506, 13.618], [-6.259, 2.323, 13.616], [-1.91, 2.324, 13.621], [-10.605, 2.323, 13.62], [-8.322, 3.298, 13.66], [-3.975, 3.297, 13.661], [-12.67, 3.297, 13.666], [-6.891, 0.113, 13.661], [-2.545, 0.115, 13.663], [-11.238, 0.113, 13.662], [-5.993, 4.203, 14.962], [-1.646, 4.204, 14.97], [-10.338, 4.198, 14.969], [-4.876, 1.023, 14.962], [-0.531, 1.02, 14.97], [-9.223, 1.021, 14.968], [-7.069, 2.11, 15.803], [-2.721, 2.114, 15.811], [-11.413, 2.108, 15.813], [-8.154, 5.292, 15.807], [-3.803, 5.296, 15.81], [-12.495, 5.292, 15.809], [-8.375, 0.796, 17.08], [-4.037, 0.803, 17.074], [-12.722, 0.797, 17.079], [-6.844, 3.981, 17.068], [-2.499, 3.986, 17.083], [-11.189, 3.978, 17.082], [-4.786, 3.046, 17.173], [-0.444, 3.032, 17.182], [-9.132, 3.026, 17.192], [-6.086, 6.215, 17.168], [-1.739, 6.218, 17.186], [-10.429, 6.213, 17.18], [-8.094, 5.334, 18.397], [-3.763, 5.35, 18.401], [-12.444, 5.333, 18.394], [-7.097, 2.146, 18.385], [-2.79, 2.159, 18.401], [-11.472, 2.154, 18.406], [-15.382, 6.615, 20.861], [-14.107, 4.075, 20.874], [-12.808, 7.909, 20.881], [-18.024, 5.354, 20.838], [-16.714, 9.163, 20.847], [-21.947, 6.627, 20.876], [-20.628, 4.092, 20.871], [-19.321, 7.9, 20.838], [-24.531, 5.353, 20.851], [-23.217, 9.168, 20.837], [-14.762, 8.534, 22.901], [-13.445, 5.99, 22.902], [-12.137, 3.447, 22.904], [-17.367, 7.263, 22.886], [-16.066, 4.716, 22.892], [-21.271, 8.538, 22.893], [-19.963, 5.994, 22.893], [-18.662, 3.444, 22.885], [-23.882, 7.262, 22.902], [-22.587, 4.709, 22.897], [-15.405, 6.626, 24.996], [-14.101, 4.08, 24.996], [-12.797, 7.899, 24.996], [-18.013, 5.353, 24.996], [-16.709, 9.172, 24.996], [-21.925, 6.626, 24.996], [-20.621, 4.08, 24.996], [-19.317, 7.899, 24.996], [-24.533, 5.353, 24.996], [-23.229, 9.172, 24.996], [-14.753, 8.536, 27.034], [-13.449, 5.99, 27.034], [-12.145, 3.444, 27.034], [-17.361, 7.263, 27.034], [-16.057, 4.717, 27.034], [-21.273, 8.536, 27.034], [-19.969, 5.99, 27.034], [-18.665, 3.444, 27.034], [-23.881, 7.263, 27.034], [-22.577, 4.717, 27.034]]}, "structure_relaxed_by_DFT": {"cell_angstrom": [[0.0, 6.364, 0.0], [-13.041, 0.0, 0.0], [0.0, 0.0, 32.534]], "elements": ["F", "F", "F", "F", "F", "F", "Y", "Y", "Y", "Y", "Y", "Y", "F", "F", "F", "F", "F", "F", "F", "F", "F", "F", "F", "F", "F", "F", "F", "F", "F", "F", "Y", "Y", "Y", "Y", "Y", "Y", "F", "F", "F", "F", "F", "F", "F", "F", "F", "F", "F", "F", "F", "F", "F", "F", "F", "F", "Y", "Y", "Y", "Y", "Y", "Y", "F", "F", "F", "F", "F", "F", "F", "F", "F", "F", "F", "F", "F", "F", "F", "F", "F", "F", "Y", "Y", "Y", "Y", "Y", "Y", "F", "F", "F", "F", "F", "F", "F", "F", "F", "F", "F", "F", "Ag", "Ag", "Ag", "Ag", "Ag", "Ag", "Ag", "Ag", "Ag", "Ag", "Ag", "Ag", "Ag", "Ag", "Ag", "Ag", "Ag", "Ag", "Ag", "Ag", "Ag", "Ag", "Ag", "Ag", "Ag", "Ag", "Ag", "Ag", "Ag", "Ag", "Ag", "Ag", "Ag", "Ag", "Ag", "Ag", "Ag", "Ag", "Ag", "Ag"], "positions_angstrom": [[-4.954, 1.011, 5.5], [-0.607, 1.011, 5.5], [-9.301, 1.011, 5.5], [-5.917, 4.194, 5.5], [-1.57, 4.194, 5.5], [-10.264, 4.194, 5.5], [-4.697, 5.563, 6.757], [-0.35, 5.563, 6.757], [-9.043, 5.563, 6.757], [-6.174, 2.38, 6.757], [-1.827, 2.38, 6.757], [-10.521, 2.38, 6.757], [-8.242, 3.318, 6.714], [-3.895, 3.318, 6.714], [-12.589, 3.318, 6.714], [-6.976, 0.136, 6.714], [-2.629, 0.136, 6.714], [-11.323, 0.136, 6.714], [-5.964, 4.236, 8.074], [-1.617, 4.236, 8.074], [-10.311, 4.236, 8.074], [-4.906, 1.054, 8.074], [-0.559, 1.054, 8.074], [-9.253, 1.054, 8.074], [-7.05, 2.139, 8.891], [-2.703, 2.139, 8.891], [-11.397, 2.139, 8.891], [-8.167, 5.321, 8.892], [-3.82, 5.321, 8.892], [-12.514, 5.321, 8.892], [-8.412, 0.831, 10.19], [-4.065, 0.831, 10.19], [-12.759, 0.831, 10.19], [-6.803, 4.013, 10.19], [-2.457, 4.013, 10.19], [-11.15, 4.013, 10.19], [-4.725, 3.042, 10.198], [-0.378, 3.042, 10.198], [-9.072, 3.042, 10.198], [-6.144, 6.225, 10.198], [-1.797, 6.225, 10.198], [-10.491, 6.225, 10.198], [-8.18, 5.308, 11.468], [-3.833, 5.308, 11.468], [-12.527, 5.308, 11.468], [-7.034, 2.126, 11.468], [-2.687, 2.126, 11.468], [-11.381, 2.126, 11.468], [-4.857, 1.056, 12.34], [-0.509, 1.055, 12.343], [-9.204, 1.056, 12.342], [-6.012, 4.238, 12.34], [-1.666, 4.238, 12.343], [-10.361, 4.238, 12.342], [-4.628, 5.53, 13.613], [-0.282, 5.53, 13.616], [-8.976, 5.53, 13.614], [-6.245, 2.348, 13.613], [-1.897, 2.348, 13.617], [-10.592, 2.348, 13.616], [-8.32, 3.32, 13.608], [-3.973, 3.319, 13.61], [-12.668, 3.318, 13.611], [-6.9, 0.137, 13.608], [-2.552, 0.138, 13.609], [-11.247, 0.136, 13.611], [-5.994, 4.226, 14.914], [-1.646, 4.223, 14.921], [-10.34, 4.221, 14.918], [-4.881, 1.043, 14.915], [-0.536, 1.038, 14.921], [-9.23, 1.041, 14.918], [-7.082, 2.128, 15.735], [-2.732, 2.128, 15.743], [-11.43, 2.126, 15.74], [-8.145, 5.309, 15.738], [-3.793, 5.313, 15.739], [-12.491, 5.306, 15.743], [-8.374, 0.804, 17.056], [-4.034, 0.809, 17.05], [-12.72, 0.802, 17.059], [-6.849, 3.988, 17.047], [-2.505, 3.99, 17.059], [-11.195, 3.984, 17.054], [-4.788, 3.049, 17.086], [-0.446, 3.036, 17.102], [-9.132, 3.036, 17.099], [-6.094, 6.225, 17.089], [-1.743, 6.223, 17.106], [-10.436, 6.222, 17.094], [-8.125, 5.331, 18.296], [-3.793, 5.344, 18.296], [-12.463, 5.328, 18.302], [-7.082, 2.15, 18.29], [-2.775, 2.157, 18.305], [-11.444, 2.152, 18.301], [-15.381, 6.61, 20.853], [-14.101, 4.071, 20.864], [-12.806, 7.901, 20.873], [-18.019, 5.344, 20.836], [-16.71, 9.159, 20.849], [-21.931, 6.626, 20.869], [-20.617, 4.079, 20.867], [-19.306, 7.89, 20.836], [-24.519, 5.35, 20.853], [-23.212, 9.165, 20.847], [-14.755, 8.529, 22.869], [-13.444, 5.984, 22.868], [-12.137, 3.441, 22.869], [-17.36, 7.254, 22.853], [-16.058, 4.71, 22.863], [-21.266, 8.529, 22.865], [-19.958, 5.986, 22.862], [-18.659, 3.437, 22.855], [-23.878, 7.258, 22.868], [-22.578, 4.708, 22.863], [-15.402, 6.62, 24.9], [-14.098, 4.075, 24.9], [-12.794, 7.893, 24.9], [-18.01, 5.347, 24.9], [-16.706, 9.166, 24.9], [-21.922, 6.62, 24.9], [-20.618, 4.075, 24.9], [-19.314, 7.893, 24.9], [-24.53, 5.347, 24.9], [-23.226, 9.166, 24.9], [-14.75, 8.53, 26.938], [-13.446, 5.984, 26.938], [-12.142, 3.438, 26.938], [-17.358, 7.257, 26.938], [-16.054, 4.711, 26.938], [-21.27, 8.53, 26.938], [-19.966, 5.984, 26.938], [-18.662, 3.438, 26.938], [-23.878, 7.257, 26.938], [-22.574, 4.711, 26.938]]}, "run_times": ["search of a film's placings with PET-MAD (136 atoms): 75 s on 16 vCPUs (AMD EPYC).", "r²SCAN+rVV10 relaxation of a slab, 5 runs (40 to 136 atoms): 57 to 348 s each on 16 vCPUs (AMD EPYC, Intel Xeon).", "r²SCAN+rVV10 levels of a slab (136 atoms): 120 s on 16 vCPUs (Intel Xeon)."]}